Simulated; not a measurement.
{"formula": "BaTiF6", "space_group": "R-3", "property": "band gap", "method": {"name": "HSE06, without phonons or spin–orbit coupling, but for the values that name the coupling", "program": "dft", "known_error": "We have no test on such crystals, and in our tests on other compounds of early transition metals HSE06 was usually wider than the measured gap, mostly an edge of absorption, by 0.4 to 1.0 eV."}, "notes": ["HSE06's band edges were sought on its k-mesh, at points where the ground state's bands lie at or near their edges, and where its own levels pointed to a narrower gap. So a place that symmetry doesn't fix is usually taken from those bands, and is only rough.", "Coordinates of k are in the reciprocal axes of the conventional cell."], "structure": {"cell": {"a": 5.424, "c": 15.322}, "sites": [["Ba", "3a", 0, 0, 0], ["Ti", "3b", 0, 0, 0.5], ["F", "18f", 0.0568, 0.304, 0.4287]], "relaxed_in": "r²SCAN", "starting_structure": "a calculated one from the Alexandria database"}, "values": {"band_gap_eV": 7.21, "gap_type": "indirect", "valence_top_at": "near k = (0.3, −0.11, 0.78)", "conduction_bottom_at": "zone-boundary point k = (0, 0.5, 1)", "least_direct_gap_eV": 7.24, "least_direct_gap_at": "near k = (0.32, −0.21, 0.62)", "band_gap_with_spin_orbit_eV": 7.19}, "ground_state": {"method": "r²SCAN", "program": "dft", "energy_above_hull_meV_per_atom": 59, "band_gap_eV": 5.55, "magnetic_order": "none"}, "notes_on_the_results": {"notes": ["The gap with spin–orbit coupling is HSE06's, less the 0.02 eV that the coupling takes from the gap in r²SCAN on this structure.", "The remaining notes are on the crystal's structure and ground state.", "The crystal lies 59 meV per atom above another structure of this formula, one from the Materials Project in space group R-3m."]}, "run_times": {"this_property": ["HSE06 single point with band energies (8 atoms, 50 k-points, bands at 4 k-points): 13 s on 16 vCPUs (Intel Xeon).", "r²SCAN+SOC single point with band energies (8 atoms, 81 k-points, with a search for the band edges over many further k-points): 7 s on 16 vCPUs (Intel Xeon).", "Together these used 5.3 vCPU-minutes.", "Of these, the runs added for a study of the band edges with spin–orbit coupling (methods run: r²SCAN+SOC) used 1.9 vCPU-minutes.", "A calculation may also rest on runs that weren't added for it."]}}